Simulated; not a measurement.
{"formula": "MgNb2Ir3Sb3", "space_group": "Cc", "property": "band gap", "method": {"name": "HSE06, without phonons or spin–orbit coupling, but for the values that name the coupling", "program": "dft", "known_error": "In our tests on nine compounds of Pd, Pt or Ir without moments, none an oxide, fluoride or chloride, HSE06 missed the measured gap by 0.3 eV on average, either way."}, "notes": ["In our tests on eight semiconductors of Ru or Ir, HSE06's gaps were 0.3 eV wider than measured on average, and r²SCAN's were the nearer in six.", "HSE06's band edges were sought on its k-mesh, at points where the ground state's bands lie at or near their edges, and where its own levels pointed to a narrower gap. So a place that symmetry doesn't fix is usually taken from those bands, and is only rough.", "The change that spin–orbit coupling makes to the gap is from HSE06 made self-consistent with it.", "Coordinates of k are in the reciprocal axes of the conventional cell."], "values": {"band_gap_eV": 1.25, "gap_type": "indirect, but nearly direct", "valence_top_at": "near k = (0.59, 0.18, −0.05)", "conduction_bottom_at": "zone-boundary point k = (0, 1, 0)", "least_direct_gap_eV": 1.26, "least_direct_gap_at": "zone-boundary point k = (0, 1, 0)", "band_gap_with_spin_orbit_eV": 1.15, "gap_type_with_spin_orbit": "indirect", "least_direct_gap_with_spin_orbit_eV": 1.25}, "structure": {"cell": {"a": 7.61, "b": 13.176, "c": 7.618, "beta": 109.52}, "sites": [["Mg", "4a", 0, 0.0856, 0], ["Nb", "4a", 0.0024, 0.2514, 0.505], ["Nb", "4a", 0.0046, 0.4169, 0.005], ["Ir", "4a", 0.3649, 0.407, 0.1148], ["Ir", "4a", 0.3722, 0.2408, 0.6367], ["Ir", "4a", 0.3953, 0.0833, 0.1361], ["Sb", "4a", 0.2417, 0.0776, 0.7562], ["Sb", "4a", 0.2506, 0.247, 0.2576], ["Sb", "4a", 0.2654, 0.4198, 0.7484]], "relaxed_in": "r²SCAN", "starting_structure": "a calculated one from the Open Quantum Materials Database"}, "ground_state": {"method": "r²SCAN", "program": "dft", "energy_above_hull_meV_per_atom": 0, "band_gap_eV": 0.79, "band_gap_with_spin_orbit_eV": 0.71, "magnetic_order": "none"}, "run_times": {"this_property": ["HSE06 single point with band energies, 2 runs (18 atoms): 45 s (18 k-points, bands at 2 k-points) and 79 s (36 k-points, bands at 3 k-points) on 16 vCPUs (AMD EPYC).", "HSE06+SOC single point with band energies (18 atoms, 18 k-points, bands at 2 k-points): 3.3 min on 32 vCPUs (AMD EPYC).", "Together these used 2.3 vCPU-hours."]}}